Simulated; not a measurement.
{"formula": "C9H7ClN2O2", "space_group": "P-1", "property": "refractive index and optical absorption", "method": {"name": "r²SCAN+rVV10 by independent particles, moved to HSE06's gap, without excitons, local fields, phonons or spin–orbit coupling", "program": "dft", "known_error": "In our tests on three crystals of molecules or rare-gas atoms the refractive index was 6 to 9% too high, partly because their relaxed cells are denser than the measured ones."}, "notes": ["Local fields, which are strong in a molecule or a molecular ion, would lower the index most along its bonds, and can halve the birefringence, though they hardly changed a carbonate's.", "The onsets rest on HSE06's gap, which is too narrow in such crystals, and leave out excitons, which lower a real edge and so take back much of that error, or reverse it. In our two tests, that gap lay 0.3 and 0.4 eV above the measured edge of absorption."], "caution": "Some of these results are doubtful; see the notes after them.", "values": {"refractive_index_at_long_wavelengths": 1.88, "electronic_permittivity": 3.53, "refractive_index_at_589_nm": 2.05, "refractive_index_at_589_nm_by_polarisation": {"at 44° from b": 1.61, "at 34° from a": 2.12, "at 20° from c": 2.36}, "birefringence_at_long_wavelengths": 0.448, "birefringence_at_589_nm": 0.741, "abbe_number": null, "onset_of_direct_absorption_at_1_per_μm_eV": 2.55, "onset_above_band_gap_eV": 0.2, "onset_of_direct_absorption_at_10_per_μm_eV": 2.61, "direct_absorption_at_589_nm_per_μm": 0, "efficiency_of_an_ideal_solar_cell_0.5_μm_thick_by_direct_absorption_percent": 8.4}, "structure": {"cell": {"a": 5.966, "b": 8.255, "c": 10.131, "alpha": 114.44, "beta": 95.24, "gamma": 97.87}, "sites": [["C", "2i", 0.0032, 0.3349, 0.2928], ["C", "2i", 0.0334, 0.7433, 0.6069], ["C", "2i", 0.1868, 0.7, 0.8165], ["C", "2i", 0.2291, 0.3006, 0.9231], ["C", "2i", 0.2346, 0.4021, 0.0499], ["C", "2i", 0.2404, 0.5258, 0.2033], ["C", "2i", 0.2425, 0.8536, 0.6195], ["C", "2i", 0.3904, 0.8089, 0.8287], ["C", "2i", 0.4168, 0.8874, 0.7307], ["H", "2i", 0.114, 0.6122, 0.2096], ["H", "2i", 0.1707, 0.6414, 0.8938], ["H", "2i", 0.2245, 0.2144, 0.8099], ["H", "2i", 0.2597, 0.9117, 0.5421], ["H", "2i", 0.334, 0.458, 0.3784], ["H", "2i", 0.4088, 0.6149, 0.2476], ["H", "2i", 0.4685, 0.1667, 0.086], ["O", "2i", 0.0988, 0.2163, 0.5953], ["O", "2i", 0.333, 0.3754, 0.5232], ["N", "2i", 0.141, 0.2839, 0.5098], ["N", "2i", 0.2032, 0.437, 0.2989], ["Cl", "2i", 0.3263, 0.9697, 0.2466]], "relaxed_in": "r²SCAN+rVV10", "starting_structure": "a measured one from the Crystallography Open Database"}, "ground_state": {"method": "r²SCAN+rVV10", "program": "dft", "energy_above_hull_meV_per_atom": 522, "magnetic_order": "none"}, "notes_on_the_results": {"notes": ["Every transition is moved up by 0.72 eV, which makes the least direct gap 2.54 eV, as in HSE06. The band gap in HSE06 is 2.34 eV, and without phonons nothing is absorbed between the two.", "The transition across r²SCAN+rVV10's least direct gap, at Γ, is forbidden or nearly so: its Kane energy 2|p|²/m is under 0.01 eV. The first transition at that point whose mean Kane energy is 1 eV or more lies 2.23 eV higher. But absorption is strong just above that gap, so the transition across the least direct gap doesn't describe the edge.", "Some polarisation reaches 1 per μm at 2.54 eV, but from 3.20 to 3.81 eV none does, and only at 4.08 eV do they all. The first polarisation lies at 39° from c and the last at 9° from b, 52° apart. In between, the strongest absorption falls back to 0.00 per μm, at 3.28 eV.", "Up to 10 eV, the mean ε₂, smoothed by 0.1 eV, has 5 peaks, of which the lowest in energy and the most prominent are 3.7 at 2.8 eV, 2.2 at 4.4 eV, 4.8 at 5.2 eV and 2.3 at 7.6 eV.", "The mean index rises by 0.5699 from 656 to 486 nm, for an Abbe number of 1.9, which doesn't count, since the crystal absorbs at or near those wavelengths.", "Sunlight (AM1.5G) offers 8.3 mA/cm² above the band gap of 2.34 eV, of which a film 500 nm thick on a mirror, with no reflection at its front, absorbs 4.5 by direct transitions. With only the radiative loss of a perfect absorber with that gap, a film's efficiency would be 8.4%.", "A weaker band lies below the main absorption, and the onset at 1 per μm may be either's.", "The remaining notes are on the crystal's structure and ground state.", "Its volume ends 7% smaller than in the measured structure from which it began. The calculation leaves out thermal and zero-point expansion.", "In our tests on crystals of molecules, so narrow a gap in r²SCAN+rVV10 was typically 25 to 40% narrower than HSE06's, which may itself be too narrow."]}, "run_times": {"this_property": ["HSE06 single point with band energies (42 atoms, 24 k-points, bands at 4 k-points): 20 s on 32 vCPUs (AMD EPYC).", "r²SCAN+rVV10 single point with independent-particle optics (42 atoms, 45 k-points, 177 bands, k·p interpolation between the k-points): 31 s on 16 vCPUs (AMD EPYC).", "r²SCAN+rVV10 single point with independent-particle optics (42 atoms, 45 k-points, 1 k-point for the optics, 56 empty bands): 30 s on 16 vCPUs (Intel Xeon).", "Together these used 27 vCPU-minutes."]}}